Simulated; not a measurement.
{"formula": "SrTe2F10", "space_group": "C2/c", "property": "point defect", "of": {"defect": "interstitial F"}, "method": {"name": "r²SCAN+rVV10 supercell at one k-point, searched from several starting structures in PBEsol, relaxed in VASP, given its energies by single points in our DFT code, corrected for its size, and set against HSE06's band edges", "program": "VASP 6.6.1 for the supercells' structures, with our DFT code for their energies, our DFT code for the band edges and the permittivity, and pydefect 0.10.1 for the correction", "known_error": "This sort of defect wasn't checked systematically, but donors' levels deeper than 0.1 eV were 0.4 eV from measured ones on average, and anion vacancies' 0.6 eV, and localised holes were up to 0.8 eV too deep; formation energies were 0.5 eV off for Schottky and Frenkel pairs, nearly all in halides, and a like calculation of neutral oxygen vacancies was 0.8 eV off. All those tests but the oxygen vacancies' had VASP's energies for the supercells, and not our DFT code's. The cells weren't relaxed again in our DFT code, which would usually change the energies only slightly."}, "notes": ["The remaining notes are on the crystal's structure and ground state.", "The gap of a halide in r²SCAN+rVV10 is typically 25 to 35% too narrow, by our tests."], "caution": "Some of these results are doubtful; see the notes after them.", "structure": {"cell": {"a": 16.938, "b": 4.642, "c": 9.758, "beta": 110.91}, "sites": [["Sr", "4e", 0, 0.0509, 0.25], ["Te", "8f", 0.1578, 0.4648, 0.5598], ["F", "8f", 0.0587, 0.251, 0.5502], ["F", "8f", 0.0692, 0.4181, 0.8636], ["F", "8f", 0.1055, 0.2657, 0.1567], ["F", "8f", 0.1653, 0.1006, 0.4532], ["F", "8f", 0.2019, 0.2629, 0.7459]], "relaxed_in": "r²SCAN+rVV10", "starting_structure": "a calculated one from the Open Quantum Materials Database"}, "values": {"host_band_gap_eV": 6.56, "stable_charges": [1, 0, -1], "transition_levels": [{"charges": "+1/0", "above_valence_band_eV": null, "below_conduction_band_eV": null}, {"charges": "0/-1", "above_valence_band_eV": 3.08, "below_conduction_band_eV": 3.48, "kind": "hole localised at the defect"}], "formation_energy_with_fermi_level_at_valence_band_top_eV": {"+1": -0.73, "0": 0.85, "-1": 3.93}, "formation_energy_with_fermi_level_in_mid_gap_eV": 0.65, "growth_for_these_energies": {"favours_the_defect": "most", "chemical_potentials_from_elements_at_0_K_eV": {"F": -1.99}, "in_equilibrium_with": ["solid SrF₂ from the Materials Project", "solid TeF₆ from the Materials Project"]}, "opposite_growth": {"chemical_potentials_from_elements_at_0_K_eV": {"F": -2.9}, "in_equilibrium_with": ["elemental Te", "solid SrF₂ from the Materials Project"], "adds_to_formation_energy_eV": 0.91}, "unpaired_electrons": {"+1": 0, "0": 1, "-1": 0}}, "ground_state": {"method": "r²SCAN+rVV10", "program": "our DFT code", "energy_above_hull_meV_per_atom": 0, "magnetic_order": "none"}, "notes_on_the_results": {"notes": ["Charges from +1 to −1 were calculated, in a supercell of 78 atoms whose images lie 9.8 Å apart. There, at one mean-value k-point, away from Γ, VASP relaxed a range of defect structures with PBEsol, and then, with r²SCAN+rVV10, the best at each charge that the defect held. A relaxation stops, often at its first step in the second functional, once it is predicted to gain under 4 meV more in the first or 8 meV in the second, and that gain is counted. One that runs out of steps may have up to 50 meV left. The size correction (after Kumagai and Oba) uses a static permittivity of 7.6 to 13.2 by axis.", "Aligned by the mean electrostatic potential, HSE06's valence-band top lies 0.64 eV below r²SCAN+rVV10's, and its conduction-band bottom 0.41 eV above r²SCAN+rVV10's, whose gap is 5.51 eV with the supercell's settings. These values leave out spin–orbit coupling, which narrows the ground state's gap by 0.10 eV. Unless it is said below, a deep level stays put while those edges move, so its depth changes by that edge's shift.", "The formation energies and levels are from single points in our DFT code with r²SCAN+rVV10, at the same k-point, on the structures that VASP relaxed: the perfect cell's and the defect's at charges of +1, 0 and −1, and also as the trapped hole distorts it. The elements' energies are our DFT code's too, as the chemical potentials are. The structures, the spins, the orbitals that decide which states count and the relaxation that follows a capture are VASP's. So are r²SCAN's own gap and band edges above, and the energy by which the perfect crystal traps a carrier, which therefore compares only roughly with the energies here. The further structures were compared by VASP's energies too.", "The level (+1/0) isn't settled, since if the localised hole comes out too deep, it comes out too near the valence band. The crossing (+1/−1) doesn't depend on that, and lies 2.33 eV above the valence-band top. At the level (0/−1) the hole is localised on and around one Te (one with 6 F neighbours). Its energy is taken from the orbital that it empties, in the distorted cell with that orbital filled, since r²SCAN would spread it out, and moves with the valence-band top from r²SCAN to HSE06. In our tests holes that spread this far over their neighbours came out 0.2 to 0.3 eV too deep in a cell of the usual size.", "At a charge of −1, it has 1 Te at 1.95 Å, and 2 F atoms have moved 0.6 to 0.7 Å away from it. At a charge of +1, it has 1 Te at 1.80 Å. At a charge of 0 the defect has the localised hole. 31% of its orbital is on one Te, with 60% in all on five F nearby. The Te's 6 bonds to F, of 1.95 to 2.36 Å, shorten by between 0.04 and 0.36 Å. At one F, the angle between its two bonds opens from 129° to 137°.", "From its element at 0 K, whatever else that would form, it costs 1.98 eV less.", "The following capture's numbers are only for information, and aren't settled, since the carrier is loosely trapped, and in GaN such a one's emission came out 0.8 eV too low. At a charge of 0 the defect can capture an electron from the conduction-band bottom, which frees 3.48 eV. The atoms then move, and give 1.76 eV to phonons, so the emission peaks at 1.72 eV. Of that relaxation, 0.54 eV is the correction for the cell's size, mostly for the ions' polarisation beyond it. The motion and its forces are only those within the cell. By the forces that set off that motion, the phonons' mean energy is 64 meV, and so the Huang–Rhys factor is 27. That makes the band 0.79 eV wide at half its height in the cold, and 0.86 eV at 300 K. The two states' parabolas cross 0.42 eV up, which is the classical barrier to capture without light. The atoms can also come to rest in another structure, as the check of that charge shows. Any error in HSE06's gap passes into these energies.", "At a charge of +1 at least one starting structure didn't settle, or rearranged the whole cell, and is left out. Its structures include those of a second search, for the crystal's doping limits, which chooses its own starting structures and charges. That search found the best at a charge of +1. Each of those new best structures, as PBEsol had it, was also relaxed at the charges beside its own, which gave a new or lower structure at a charge of 0. Such a structure was kept in place of the first search's only if r²SCAN+rVV10 put it over 0.05 eV lower, both with and without the size correction and the band edges' moves. As a check, the structure that traps the hole was relaxed in r²SCAN+rVV10 without it, at a charge of −1. It ended in another structure, 0.05 eV below the state that is counted, or 0.01 eV below it with the size correction. The values leave that gain out.", "By this method a hole also traps itself in the perfect crystal, by 1.39 eV, so no more than the rest of its depth binds it to the defect.", "These numbers aren't settled, and are only for information. Counted from the valence-band top, the runs put the level (+1/0) at 1.58 eV.", "F₂ is taken as no richer than at 1000 K and 1 bar, and all else is at 0 K. With the Fermi level less than 0.73 eV above the valence-band top, or less than 2.63 eV below the conduction-band bottom, its energy is below zero, so it would form until it had pushed the Fermi level back.", "The charge 0 may not be stable, since its hole moves with a band edge that may lie far beyond HSE06's. Only its likeliest places were calculated, so a lower one may have been missed. Only the nearest neighbours are listed, so longer bonds may be left out. HSE06 often makes so wide a gap too narrow, by a few tenths of an eV or, in the widest, by over 2 eV, so levels may lie further from one edge or both than is given, and one just inside the true gap may be missed. The edges' error also passes into the formation energies of charged states, and of those with a shallow or localised carrier."]}, "run_times": {"this_property": ["Our DFT code, r²SCAN single point (26 atoms, 36 k-points): 19 s on 4 vCPUs (AMD EPYC).", "Our DFT code, r²SCAN single point (26 atoms, 108 k-points): 11 s on 16 vCPUs (AMD EPYC).", "Our DFT code, r²SCAN single point with band energies, 3 runs (26 atoms, 36 k-points): from 8 s (bands at 15 k-points) to 17 s (bands at 33 k-points) on 16 vCPUs (AMD EPYC), summing to 38 s.", "Our DFT code, HSE06 single point with band energies (26 atoms, 16 k-points, bands at 4 k-points): 89 s on 16 vCPUs (AMD EPYC).", "Our DFT code, r²SCAN single point with band energies (26 atoms, 60 k-points, bands at 4 k-points): 8 s on 16 vCPUs (AMD EPYC).", "Our DFT code, r²SCAN DFPT Γ-point phonons, permittivity and Born charges with their ground state (26 atoms, 36 k-points, further k-points of its own for the field's response): 61 s on 16 vCPUs (AMD EPYC).", "pydefect, finite-size charge corrections, 20 runs: 2 to 4 s each on 4 vCPUs, summing to 56 s.", "Our DFT code, r²SCAN+rVV10 single point, 5 runs (1 k-point): from 12 s (78 atoms) to 54 s (79 atoms, spin-polarised) on 4 vCPUs (Intel Xeon), summing to 2.3 min.", "Our DFT code, r²SCAN+rVV10 single point with band energies, 2 runs (26 atoms, 60 k-points): 18 s (bands at 4 k-points) and 24 s (bands at 13 k-points) on 4 vCPUs (Intel Xeon).", "A calculation may also rest on runs that weren't added for it.", "Its runs, timed or not, include those on the perfect crystal, and any on an element, but not those behind its hull of competing phases."]}}